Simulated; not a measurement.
{"formula": "ZnO", "space_group": "P6_3mc", "property": "point defect", "of": {"defect": "interstitial Al"}, "method": {"name": "DD-RSH-CAM supercell at one k-point, with the atoms relaxed from where r²SCAN left them after a search in PBEsol, and corrected for its size, with r²SCAN's changes of energy in a larger supercell of 140 atoms", "program": "VASP 6.6.1, with our DFT code for the band gap and the permittivities, and pydefect 0.10.1 for the correction", "known_error": "This sort of defect wasn't checked systematically, but donors' levels deeper than 0.1 eV were 0.4 eV from measured ones on average, and anion vacancies' 0.2 eV; those tests had no larger supercell and no relaxation in the hybrid. This method failed a later check on impurities of many sorts, though it would have passed without the cases in Ge. It missed 6 of 24 measured levels, and we allowed at most a fifth. With each missed one put at a band edge, it was off by 19% of the gap on average, and a guess of mid-gap by 28%. That leaves out 82 more, which it hadn't settled or hadn't been run for. Of the 17 in hosts other than Ge it missed 3, and was off by 14%, against that guess's 25%."}, "notes": ["Charges from +3 to +1 were calculated, in a supercell of 72 atoms whose images lie 9.7 Å apart. There, at one mean-value k-point, away from Γ, VASP relaxed seven defect structures with PBEsol, and then, with r²SCAN, the best at each charge that the defect held. A relaxation stops, often at its first step in the second functional, once it is predicted to gain under 4 meV more in the first or 8 meV in the second, and that gain is counted. One that runs out of steps may have up to 50 meV left. The size correction (after Kumagai and Oba) uses a static permittivity of 8.8 to 9.7 by axis.", "Only its likeliest places were calculated, so a lower one may have been missed.", "The remaining notes are on the crystal's structure and ground state.", "The gap of an oxide of Zn, Cd, In or tetravalent Sn in r²SCAN is often half the real one."], "caution": "Some of these results are doubtful; see the notes after them.", "values": {"stable_charges": null, "transition_levels": null}, "structure": {"cell": {"a": 3.235, "c": 5.212}, "sites": [["Zn", "2b", "1/3", "2/3", 0], ["O", "2b", "1/3", "2/3", 0.3795]], "relaxed_in": "r²SCAN", "starting_structure": "a measured one from the Crystallography Open Database"}, "ground_state": {"method": "r²SCAN", "program": "our DFT code", "energy_above_hull_meV_per_atom": 0, "magnetic_order": "none"}, "notes_on_the_results": {"notes": ["VASP then relaxed the perfect cell and two of the defect's structures in DD-RSH-CAM, on the same lattice. The perfect cell's atoms moved by up to 0.01 Å, which gained 0.01 eV, and the defect's structures were given the same moves beforehand. The valence-band top is the perfect cell's highest level, moved by r²SCAN's step from its k-point to the true top, and the gap of 3.9 eV is DD-RSH-CAM's by our DFT code. DD-RSH-CAM's share of exact exchange falls from 100% at short range to 23% at long range, which is the inverse of the crystal's electronic permittivity, and is half way between at 0.3 Å.", "With r²SCAN, VASP also relaxed the states that are stable or nearly so in a larger supercell, of 140 atoms whose images lie 12.4 Å apart, and corrected them likewise. That changed their energies by −0.16 eV at +3. DD-RSH-CAM wasn't run in that cell, and its energies at those charges are given the same changes.", "Its levels in DD-RSH-CAM aren't settled, since at a charge of +2 a carrier has a wide orbital, which in so small a cell gains up to 0.4 eV too much by exchange with itself.", "Counting from the valence-band top, the study from r²SCAN's energies, in HSE06's gap of 2.5 eV, has (+3/+2) not settled; (+2/+1) not settled; (+1/0) not settled. Not all of that study's levels are settled.", "These further numbers aren't settled. By DD-RSH-CAM's own states, at +3 and +2, (+3/+2) lies 0.44 eV below the conduction-band bottom. The energy of so spread an electron depends on the cell. At its one k-point, the perfect crystal's lowest empty level lies 0.91 eV above the conduction-band bottom, and the electron gains up to 0.43 eV by exchange with itself.", "This defect has settled charges or levels only in r²SCAN, so no other functional confirms them.", "Across a series of dopants between the atoms in this crystal, r²SCAN and HSE06 agree on the trend of the levels that both give as values. Among 7 dopants, 15 pairs of those levels have the same charges and lie at least 5% of the gap apart in some functional, and both put 15 of these pairs in the same order. That leaves out any level that one of them doesn't settle, on which they may agree less. On whether a dopant can turn positive, negative, both or neither anywhere in the gap, they agree for 7 of the 7 whose stable charges both give. DD-RSH-CAM has too few of those levels to be compared."]}, "run_times": {"this_property": ["Our DFT code, r²SCAN DFPT permittivity and Born charges with their ground state (4 atoms, 600 k-points, further k-points of its own for the field's response): 21 s on 4 vCPUs (Intel Xeon).", "Our DFT code, RPA@r²SCAN dielectric matrix at one q-point with its ground state (4 atoms, 18 k-points, 424 empty bands, 150 eV screening cutoff): 4 s on 4 vCPUs (Intel Xeon).", "Our DFT code, DD-RSH-CAM single point (4 atoms, 405 k-points): 11 s on 16 vCPUs (Intel Xeon).", "Our DFT code, DD-RSH-CAM's screened stand-in single point with band energies (4 atoms, 405 k-points, bands at 1 k-point): 10 s on 16 vCPUs (Intel Xeon).", "Our DFT code, r²SCAN single point (4 atoms, 245 k-points): 4 s on 4 vCPUs (Intel Xeon Platinum 8488C).", "Our DFT code, HSE06 single point with band energies (4 atoms, 405 k-points, bands at 1 k-point): 16 s on 16 vCPUs (AMD EPYC).", "Our DFT code, r²SCAN single point with band energies (4 atoms, 486 k-points, bands at 4 k-points): 6 s on 4 vCPUs (Intel Xeon Platinum 8488C).", "Our DFT code, r²SCAN DFPT Γ-point phonons, permittivity and Born charges with their ground state (4 atoms, 600 k-points, further k-points of its own for the field's response): 44 s on 4 vCPUs (Intel Xeon).", "pydefect, finite-size charge corrections, 11 runs: 2 s each on 4 vCPUs (Intel Xeon), summing to 22 s.", "Its runs, timed or not, include those on the perfect crystal, and the semilocal search for the defect's structures."]}}